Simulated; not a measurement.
{"formula": "YBi2FeO6", "space_group": "R3", "property": "relaxed structure and formation energy", "method": {"name": "r²SCAN+U (U = 2.5 eV on Fe)", "program": "dft", "known_error": "On oxides and halides with a U in our tests, it missed measured formation enthalpies by 0.03 eV per atom and volumes by 1% on average. Its competing phases and elements may have used one too. Put on one zero, their energies agreed within 0.13 meV per atom in nine of ten, but about one magnetic run in fifty ended in another state."}, "notes": ["A learned potential took the relaxation's first steps, and DFT finished it. No distortion of lower symmetry was looked for, except any that an order of spins or orbitals brings, so the crystal may be unstable against one.", "The values with spin–orbit coupling rest on a further run, with no atom moved and the spins started along c. All the others leave it out. In our tests on four compounds of Pb, formation energies lay 0.12 eV per atom below measured enthalpies on average without the coupling, and 0.03 below with it.", "The hull is built from a list of measured and predicted phases of these elements, in the same method. Most of those were relaxed by a learned potential and then loosely by DFT, which in a few left the potential's cell as it was.", "The energies of the metals with a U, and of O₂, F₂ and Cl₂, each have a shift that is fitted to measured formation enthalpies.", "A label such as Bi1 counts that element's sites, in the structure's order.", "Our list of phases has no other structure of this formula, so none was compared.", "Its gap is called direct or indirect in the zone of the magnetic cell, which is twice as large as the crystal's primitive cell and folds its bands.", "In our tests on oxides, the gap in r²SCAN with a U missed measured ones by 0.5 eV on average, and was about as often too wide as too narrow.", "r²SCAN+U can choose the wrong magnetic order, or give one to a crystal that really has none."], "values": {"formation_energy_eV_per_atom": -2.036, "energy_above_hull_meV_per_atom": 87, "band_gap_eV": 2.72, "gap_is_direct": false, "least_direct_gap_eV": 2.78, "density_g_per_cm3": 7.68, "volume_Å3_per_atom": 14.24, "magnetic_order": "antiferromagnetic", "kind_of_order_is_decided_in_this_method": true, "net_moment_μB_per_formula_unit": 0.0, "formation_energy_with_spin_orbit_eV_per_atom": -1.945, "band_gap_with_spin_orbit_eV": 2.64, "dimensions_of_bonding": 3, "is_polar": true, "nearest_neighbours_Å": {"Fe–O": 2.0, "Y–O": 2.18, "Bi–O": 2.23}, "neighbours": {"Y": "6 O (3 at 2.18 and 3 at 2.33 Å) [YO₆ octahedron, angles 77 to 104°]", "Bi1": "6 O (3 at 2.29 and 3 at 2.50 Å)", "Bi2": "6 O (3 at 2.23 and 3 at 2.61 Å)", "Fe": "6 O (3 at 2.00 and 3 at 2.14 Å) [FeO₆ octahedron, angles 78 to 103°]", "O1": "1 Fe at 2.00 Å, 2 Bi at 2.29 and 2.61 Å and 1 Y at 2.33 Å", "O2": "1 Fe at 2.14 Å, 1 Y at 2.18 Å and 2 Bi at 2.23 and 2.50 Å"}, "shortest_distances_of_other_pairs_Å": {"Bi–Fe": 3.09, "Y–Bi": 3.17}, "lowest_mixture_of_other_formulas": [{"formula": "Y3Fe5O12", "space_group": "Ia-3d", "share_of_atoms": 0.4, "formation_energy_eV_per_atom": -2.583, "structure_is_from": "the Materials Project"}, {"formula": "Bi2O3", "space_group": "P2_1/c", "share_of_atoms": 0.333, "formation_energy_eV_per_atom": -1.373, "structure_is_from": "the Materials Project"}, {"formula": "Y3Bi5O12", "space_group": "I-43m", "share_of_atoms": 0.267, "formation_energy_eV_per_atom": -2.369, "structure_is_by_analogy": true}], "energy_above_that_mixture_meV_per_atom": 87}, "structure": {"cell": {"a": 5.824, "c": 14.546}, "sites": [["Y", "3a", 0, 0, 0], ["Bi", "3a", 0, 0, 0.218], ["Bi", "3a", 0, 0, 0.716], ["Fe", "3a", 0, 0, 0.5039], ["O", "9b", 0.0119, 0.4272, 0.7778], ["O", "9b", 0.05, 0.763, 0.6053]], "relaxed_in": "r²SCAN+U (U = 2.5 eV on Fe)", "before_relaxation": {"source": "a calculated one from the Alexandria database", "space_group": "R3", "cell": {"a": 5.842, "c": 14.764}, "sites": [["Y", "3a", 0, 0, 0], ["Bi", "3a", 0, 0, 0.2179], ["Bi", "3a", 0, 0, 0.7177], ["Fe", "3a", 0, 0, 0.505], ["O", "9b", 0.0093, 0.4151, 0.7759], ["O", "9b", 0.044, 0.7552, 0.6032]]}}, "notes_on_the_results": {"notes": ["Through its 6 O, Y shares a face with 1 Bi, edges with 3 Bi, and corners with 3 Bi and 6 Fe. Through its 6 O, Bi1 shares a face with 1 Y, edges with 3 Fe, and corners with 3 Y and 6 Bi (Bi–O–Bi 116 to 121°). Through its 6 O, Bi2 shares a face with 1 Fe, edges with 3 Y, and corners with 6 Bi (Bi–O–Bi 116 to 121°) and 3 Fe. Through its 6 O, Fe shares a face with 1 Bi, edges with 3 Bi, and corners with 6 Y and 3 Bi.", "The formation energy is relative to hcp Y (ferromagnetic in r²SCAN, unlike the real metal; the moments lower that metal by about 40 meV per Y atom), rhombohedral Bi, Fe's fitted energy and O₂'s fitted energy.", "Occupations of the d shells' natural orbitals, out of 1 for each spin, with U = 2.5 eV on Fe: Fe, majority 1.00 × 3, 0.99 × 2 and minority 0.24 × 2, 0.10 × 3."]}, "run_times": {"relaxation_and_ground_state": ["The learned potential PET-OMat, first guess at the structure, which DFT may not use (10 atoms): 11 s on 4 vCPUs (AMD EPYC).", "r²SCAN+U single point, 5 runs: from 9 s (10 atoms, 4×4×4 k-mesh, light settings) to 21 s (20 atoms, 32 k-points, spin-polarised, light settings) on 4 vCPUs (AMD EPYC), summing to 69 s.", "r²SCAN+U single point, 5 runs (spin-polarised): from 10 s (10 atoms, 400 k-points) to 46 s (20 atoms, 200 k-points) on 16 vCPUs (AMD EPYC), summing to 90 s.", "r²SCAN+U relaxation (10 atoms, 4×4×4 k-mesh, spin-polarised, 8 steps): 26 s on 4 vCPUs (AMD EPYC).", "r²SCAN+U single point with band energies, 4 runs (20 atoms, spin-polarised): from 18 s (24 k-points, bands at 13 k-points) to 1.8 min (200 k-points, bands at 145 k-points) on 16 vCPUs (AMD EPYC), summing to 4.4 min.", "r²SCAN+U+SOC single point with band energies (20 atoms, 24 k-points, bands at 13 k-points): 87 s on 16 vCPUs (AMD EPYC).", "Together these used 2.1 vCPU-hours."]}}